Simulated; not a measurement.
{"formula": "HfBi2", "space_group": "I4/mcm", "property": "optical response and colour of a metal", "method": {"name": "r²SCAN+rVV10", "program": "dft", "known_error": "In our tests on 21 metals, its reflectance near 633 nm missed the measured one by 4 percentage points in the median, but by 19 to 28 in copper, TiN and AuAl₂, and in an earlier test by 38 in VN."}, "notes": ["The spectrum is that of independent particles, without local fields or spin–orbit coupling. The free electrons' damping isn't calculated, but taken as 0.1 eV. The transitions between bands are smeared by 0.1 eV, and their lifetimes, which would smooth peaks and dips, are left out.", "A reflectance is a flat surface's at normal incidence, and the colour is that of its mirror reflection in daylight. They and ε are means over polarisations. The film is free-standing and has that mean ε, and the sunlight is AM1.5G. The sphere is far smaller than the wavelength, and a value for a range is a mean over photon energy. The dip is the lowest clear local minimum from 390 to 750 nm, and its place is only rough.", "The lowest plasmon is taken as the first energy at which ε₁ rises through zero with an ε₂ under 2, or under 5 if that zero is sharp. The strongest peak of energy loss can lie far higher. Over 8 eV ε₁ often grazes zero, so the plasmon can be many eV wide, and another zero could have counted. Its energy hasn't been tested against measurement."], "values": {"unscreened_plasma_energy_of_free_electrons_eV": 2.6, "least_unscreened_plasma_energy_over_polarisations_eV": 2.29, "polarisation_of_plasmon_and_onset": "along c", "lowest_plasmon_eV": 16.93, "interband_onset_eV": null, "reflectance_percent": {"450 nm": 56, "550 nm": 59, "633 nm": 56, "650 nm": 55}, "permittivity_at_633_nm": {"ε1": 14, "ε2": 29}, "dip_in_reflectance": {"wavelength_nm": 700, "reflectance_percent": 53}, "interband_ε2": {"0.5 eV": 47, "0.75 eV": 41, "1 eV": 34, "1.25 eV": 36, "1.5 eV": 29, "2 eV": 30, "3 eV": 22, "5 eV": 10}, "colour_CIELAB": {"L*": 81, "a*": -1, "b*": 2, "C*": 2}, "sunlight_absorbed_by_an_opaque_piece_percent": 42, "daylight_through_a_10_nm_film_percent": 14, "width_of_hyperbolic_range_eV": 0.0, "absorption_of_a_small_sphere_in_water_um2_per_um3": {"400 to 700 nm": 9.4, "700 to 1350 nm": 3.5}, "mean_interband_ε2_from_800_to_2500_nm": 38}, "structure": {"cell": {"a": 7.098, "c": 6.162}, "sites": [["Hf", "4a", 0, 0, 0.25], ["Bi", "8h", 0.1523, 0.6523, 0]], "relaxed_in": "r²SCAN+rVV10", "starting_structure": "a calculated one from the Open Quantum Materials Database"}, "ground_state": {"method": "r²SCAN+rVV10", "program": "dft", "energy_above_hull_meV_per_atom": 0, "magnetic_order": "none"}, "notes_on_the_results": {"notes": ["The free electrons' plasma energy is 2.60 eV (2.3 across c and 3.1 along c). The plasmon is given for light polarised along c, where the crystal conducts best. That polarisation's ε₁ first rises through zero at 0.44 eV, but with an ε₂ of 77 that is too damped to count as a plasmon. The lowest zero that is sharp, or has little loss, is the plasmon at 16.93 eV.", "Up to 8 eV, the mean ε₂ of the transitions between bands has a local peak of 33 at 2.1 eV. For light polarised along c, the ε₂ of the transitions between bands is already over 1 at 0.3 eV, the lowest energy that is looked at, so no onset is given. A clear window, in which it stays under 1 just above the plasmon, is looked for only where the plasmon lies under 5 eV.", "The absorption of a small sphere of it in water has no strong, clear peak between 0.5 and 5 eV, but rises to 50 μm² per μm³ by 5 eV. The sphere's plasmon needs ε₁ near −3.5 and a small ε₂.", "From 2.67 eV to 3.20 eV, ε₁ is negative for one polarisation and positive for another, and that is the widest of several such stretches. But to count as hyperbolic it has to be larger in size than ε₂ in both, and no such range is 0.05 eV wide. Within that stretch it comes nearest at 3.17 eV, where ε is −1.7 + 23i across c and 1.7 + 24i along c.", "The remaining notes are on the crystal's structure and ground state.", "Spin–orbit coupling takes the ground state's density of states at the Fermi level from 0.25 to 0.44 per eV per atom."]}, "run_times": {"this_property": ["r²SCAN+rVV10 single point with independent-particle optics (6 atoms, 360 k-points, 111 bands, k·p interpolation between the k-points): 64 s on 4 vCPUs (AMD EPYC)."]}}